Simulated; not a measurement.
{"formula": "CuAlTe2", "space_group": "I-42d", "property": "core-level binding energy in X-ray photoemission", "of": {"line": "Al 2p3/2"}, "method": {"name": "HSE06 without the valence electrons' spin–orbit coupling, with a core electron taken out of one atom in a supercell of 64 atoms, and the valence electrons relaxed (ΔSCF)", "program": "dft", "known_error": "In our tests without moments, this calculation in HSE06 missed 25 measured lines of B to Ti by 0.45 eV on average, mostly on the low side."}, "notes": ["The hole leaves the supercell charged. The DFT code adds 0.20 eV for its periodic images, with the electrons' permittivity of 8.5 to 8.6 that it gives in r²SCAN.", "Counted from the valence band's top, an energy tells as much of that top as of the atom's charge, and a spectrum that is counted from the Fermi level would lie higher.", "If the valence band's top is mainly of the p states of Te, spin–orbit coupling would raise it, and the energy with it, by tenths of an eV.", "The energies are the calculation's own, with no measured line to set their scale. In the supercell, the DFT code's search for a lower state of the electrons was off. Satellites, vibrations and surfaces are left out.", "The remaining notes are on the crystal's structure and ground state.", "r²SCAN+rVV10 puts Cu's and Ag's filled d levels too high, so such a compound's gap is typically 0.6 to 1.1 eV too narrow, and can close.", "With spin–orbit coupling a gap in r²SCAN+rVV10 is usually too narrow, so it needn't be nearer the real one than the gap without."], "values": {"binding_energy_from_the_valence_band_top_eV": 73.6, "counted_from": "the valence band's top"}, "structure": {"cell": {"a": 6.014, "c": 11.955}, "sites": [["Cu", "4a", 0, 0, 0], ["Al", "4b", 0, 0, 0.5], ["Te", "8d", 0.2408, 0.25, 0.125]], "relaxed_in": "r²SCAN+rVV10", "starting_structure": "a calculated one from the Materials Project"}, "ground_state": {"method": "r²SCAN+rVV10", "program": "dft", "energy_above_hull_meV_per_atom": 0, "magnetic_order": "none"}, "notes_on_the_results": {"notes": ["The same calculation in plain r²SCAN gives 75.44 eV. Part of that difference is the core's own, and alike in all of the element's crystals."]}, "run_times": {"this_property": ["HSE06 single point (8 atoms, 72 k-points): 32 s on 16 vCPUs (AMD EPYC).", "r²SCAN DFPT permittivity and Born charges with their ground state (8 atoms, 5×5×5 k-mesh, 7×7×7 k-mesh for the density and further k-points of its own for the field's response): 38 s on 16 vCPUs (AMD EPYC).", "pydefect, image-charge correction: 2 s on 4 vCPUs (AMD EPYC).", "HSE06 ΔSCF core-level binding energy from a ground state and a spin-polarised core-hole run (64 atoms, 9 k-points): 55 min on 32 vCPUs (Intel Xeon).", "r²SCAN+rVV10 single point (8 atoms, 72 k-points): 8 s on 4 vCPUs (AMD EPYC).", "r²SCAN single point (8 atoms, 72 k-points): 8 s on 4 vCPUs (AMD EPYC).", "r²SCAN ΔSCF core-level binding energy from a ground state and a spin-polarised core-hole run (64 atoms, 9 k-points): 2.6 min on 16 vCPUs (AMD EPYC).", "Together these used 30 vCPU-hours."]}}